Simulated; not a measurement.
{"formula": "In2TeS2", "space_group": "I4_1md", "property": "electric field gradients and quadrupole couplings", "method": {"name": "r²SCAN+rVV10", "program": "dft", "known_error": "In our tests on 74 crystals, 83 quadrupole couplings of various elements lay typically 10% from the measured ones, and within 25% four times in five, though small ones can be far off."}, "notes": ["The gradients are for atoms at rest. Vzz is the tensor's principal value of largest size. A coupling is the size of eQVzz/h, for the isotope's tabulated quadrupole moment Q (Stone, IAEA, INDC(NDS)-0833, 2021).", "Spin–orbit coupling is left out, which can move the gradients at and beside In and Te. In our tests it moved some heavy elements' by next to nothing, and Bi's in Bi₂Se₃ by over half.", "The remaining notes are on the crystal's structure and ground state.", "The gap in r²SCAN+rVV10 is typically 20 to 30% too narrow, by our tests."], "structure": {"cell": {"a": 7.529, "c": 10.933}, "sites": [["In", "8b", 0, 0.2285, 0], ["Te", "4a", 0, 0, 0.5844], ["S", "8b", 0, 0.2554, 0.2255]], "relaxed_in": "r²SCAN+rVV10", "starting_structure": "a calculated one, made by putting other elements into a structure from the Materials Project or the Crystallography Open Database and relaxing it with the learned potential PET-OMat"}, "values": {"sites": {"In": {"Vzz_1e21_V_per_m2": -8.89, "asymmetry": 0.64, "Vzz_axis": "towards a neighbouring Te", "isotope": "115In", "quadrupole_coupling_size_MHz": 166, "highest_NQR_line_MHz": 26.7}, "Te": {"Vzz_1e21_V_per_m2": -56.2, "asymmetry": 0.2}, "S": {"Vzz_1e21_V_per_m2": -4.14, "asymmetry": 0.3, "isotope": "33S", "quadrupole_coupling_size_MHz": 6.95, "highest_NQR_line_MHz": 3.53}}}, "ground_state": {"method": "r²SCAN+rVV10", "program": "dft", "energy_above_hull_meV_per_atom": 34, "magnetic_order": "none"}, "notes_on_the_results": {"notes": ["By Löwdin's projections, In's p orbital along the axis of Vzz holds 0.59 electrons, and the two across it 0.49 each on average. These counts move charge from anions to cations, so they compare only between sites with like neighbours, and to about 0.03 electron. So small an imbalance says little about the gradient."]}, "run_times": {"this_property": ["r²SCAN+rVV10 single point with electric field gradients (10 atoms, 5×5×5 k-mesh): 25 s on 4 vCPUs (Intel Xeon).", "r²SCAN+rVV10 single point (10 atoms, 5×5×5 k-mesh): 31 s on 4 vCPUs (Intel Xeon).", "Together these used 3.7 vCPU-minutes."]}}